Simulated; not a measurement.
{"fragment": "F2", "formula": "F2", "face": "RuAl(110)", "about": "Part of a network of reactions for the thermal atomic layer deposition of RuAl on itself. The slab was cut from the crystal at rev-vdW-DF2's lattice (a = 2.993 Å), and is 6.3 Å thick, with its lowest 50% of atoms held and Al and Ru outermost. In rev-vdW-DF2 its surface energy is 42% above that of the lowest face that was tried, (100), at chemical potentials midway between those of the film's equilibria with its two neighbouring solids. In rev-vdW-DF2's tests of this slab with Cl, CO and an adatom, a finer k-mesh than the energies' moved an energy of adsorption by up to 0.007 eV (0.4%), a wider cell (where the site was the same) by 0.01 eV (0.6%), and more held layers by 0.05 eV (2.7%), where the percentages are of those energies' mean size. The clean slab has no moment in rev-vdW-DF2, but r²SCAN+rVV10 has a magnetic state that is 1 meV an atom lower, which isn't used.", "method": "Plane-wave PAW DFT. rev-vdW-DF2 made the structures and vibrations, from starts that learned potentials proposed, and r²SCAN+rVV10, optB88-vdW and RPBE are single points on those structures. optB88-vdW is close kin to rev-vdW-DF2, so their agreement shows little, and RPBE has no dispersion, so it binds large fragments too weakly. A star marks what is adsorbed. Each fragment is alone in its cell on a clean face, where a film that grows is crowded and rough. Energies are electronic, with no zero-point energy unless they say so. The slab is Al32Ru32, with its lowest 32 atoms held, in a cell of 1.01 nm² by 22.5 Å, with a dipole correction. Its k-mesh is 2×2 shifted for structures and 3×3 for energies, which are extrapolated from a Gaussian smearing of 0.2 eV. Each energy had a search for lower electronic states. rev-vdW-DF2's also tested for a magnet, and the other methods have spin only where it found one. Free molecules and solids were relaxed in rev-vdW-DF2 too, in cells and meshes of their own, and each method has one cutoff for them and the slab. Atoms count as bonded within 1.22 times the sum of their covalent radii plus 0.1 Å, and hollows of different stacking aren't told apart. Wavenumbers are with the slab held still, so by the reduced mass the stretch of a bond to one of its atoms is too low, by up to about half where that atom is much the lighter.", "search": "The learned potential PET-MAD relaxed 40 starts, which were made by docking it at random sites. Another learned potential relaxed 48 more starts. DFT relaxed 1 of the proposed structures.", "known_errors": ["Against 9 binding energies of H, O and small molecules on Ru, Rh and Ir, derived from measurements, the mean absolute error was 0.33 eV (29% of the mean size) in rev-vdW-DF2, 0.49 (43%) in r²SCAN+rVV10, 0.33 (29%) in optB88-vdW and 0.29 (25%) in RPBE. In rev-vdW-DF2, all of them were too strong. RPBE's error is mostly that of NH₃ and two alkanes, which it binds too weakly or not at all. In rev-vdW-DF2, 7 differences between them of over 0.2 eV (0.61 on average) were 25% off, and 100% had the right sign. So rev-vdW-DF2 missed our pass mark (0.2 eV and 25%, with differences under 50% off and 85% right in sign). Trends between faces are barely tested. No measured case had a halogen, a precursor or a large ligand, or was on Mo or a compound.", "A random 75 early fragments were searched again, about three times as hard and from another seed. In rev-vdW-DF2 that found a state over 0.1 eV lower (3% of a mean formation energy) in 6 of them, by at most 0.8 eV. The larger ones among them had had about 50 to 65 starts on PET-MAD, where later ones have 112."], "first_starts_that_became_something_else_on_PET-MAD": {"2 F*": 40}, "outcome": "No minimum was found in which it stays whole. In rev-vdW-DF2 the lowest of its starts relaxed to 2 F*.", "run_times": ["a search for a fragment's poses with the learned potential PET-MAD (66 atoms): 137 s on 16 vCPUs (Intel Xeon).", "relaxations with a learned potential, and not DFT (66 atoms): 7 s on one shared H100.", "rev-vdW-DF2 relaxation of a slab, 2 runs (64 to 66 atoms): 22 to 115 s each on 16 vCPUs (AMD EPYC).", "rev-vdW-DF2 single point on a slab, with a search for lower electronic states, 2 runs (64 atoms): 40 to 566 s each on 16 vCPUs (Intel Xeon).", "r²SCAN+rVV10 single point on a slab, with a search for lower electronic states (64 atoms): 60 s on 16 vCPUs (AMD EPYC).", "optB88-vdW single point on a slab, with a search for lower electronic states (64 atoms): 61 s on 16 vCPUs (Intel Xeon).", "RPBE single point on a slab, with a search for lower electronic states (64 atoms): 22 s on 16 vCPUs (Intel Xeon)."]}